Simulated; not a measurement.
{"series": "added HCl (2 for each (1×1) cell), on bare (110) faces of the class: compound semiconductor", "what_changes": "the material, and with it the slab's cell and thickness", "about": "These values are gathered from the members' own records, and the series may have further members that aren't given here. A pair of members is compared in the methods that have both. The methods disagree on it if two put it in opposite orders, each by more than any stated margin, and it's otherwise too close to tell if one is within that margin. Signs are counted likewise. A percentage is null where the mean size is within the margin. Agreement between methods doesn't show that they're right.", "quantities": [{"quantity": "the mean energy of HCl(g) → HCl(surface, split or whole), in eV", "methods_and_checks": ["r²SCAN+rVV10, on the lowest structures that a search on learned potentials and DFT's relaxations found. A mean or a change counts from the starting surface. RPBE, rev-vdW-DF2 and HSE06 are single points on the r²SCAN+rVV10 structures and lattice, and of those only rev-vdW-DF2 has dispersion. The cell keeps the untreated lattice, so a modified layer can be strained. Energies have no zero-point, thermal or spin–orbit terms, and none is a barrier. Against measurements, r²SCAN+rVV10 overbound atoms on metals by a mean 12% of their bonds (28% for halogens), where RPBE erred by 5%, and its shifts of levels were off by 38%. Both missed our marks. No binding energy was checked on a semiconductor."], "members": [{"member": "bare GaAs(110), at 8.9 per nm²", "note": "Back bonds broken in the cell: 11. Added atoms that lie beneath a neighbour: 1. Atoms other than H, N, O, S and halogens that lie over 1.2 Å from the starting places that they best match: 3 As (up to 6.6 Å; 3 lifted by over 1.5 Å, and at most 3.7) and 3 Ga (up to 5.1 Å; 3 lifted by over 1.5 Å, and at most 4.6). Still whole: 0 of the 12 HCl. New bonds among the surface's own atoms: 4 As–Ga.", "r²SCAN+rVV10": -0.97, "RPBE": -0.49, "rev-vdW-DF2": -0.82, "HSE06": -0.75}, {"member": "bare InP(110), at 8.2 per nm²", "note": "Back bonds broken in the cell: 11. Added atoms that lie beneath a neighbour: 4. Atoms other than H, N, O, S and halogens that lie over 1.2 Å from the starting places that they best match: 3 In (up to 4.8 Å; 3 lifted by over 1.5 Å, and at most 4.0) and 3 P (up to 6.9 Å; 3 lifted by over 1.5 Å, and at most 3.8). Still whole: 0 of the 12 HCl. New bonds among the surface's own atoms: 4 In–P.", "r²SCAN+rVV10": -1.2, "RPBE": -0.73, "rev-vdW-DF2": -1.06, "HSE06": -0.96}], "agreement": {"margin": 0.03, "all methods": {"on_each_member's_sign": {"agree": 2, "disagree": 0}, "on_each_pair's_order": {"agree": 1, "disagree": 0}}, "RPBE against r²SCAN+rVV10": {"on_each_member's_sign": {"agree": 2, "disagree": 0}, "on_each_pair's_order": {"agree": 1, "disagree": 0}, "mean_difference": 0.475, "mean_absolute_difference_as_percent_of_the_mean_size": 43.8, "mean_absolute_difference_in_changes_between_members_as_percent_of_their_mean_size": 4.3}, "rev-vdW-DF2 against r²SCAN+rVV10": {"on_each_member's_sign": {"agree": 2, "disagree": 0}, "on_each_pair's_order": {"agree": 1, "disagree": 0}, "mean_difference": 0.145, "mean_absolute_difference_as_percent_of_the_mean_size": 13.4, "mean_absolute_difference_in_changes_between_members_as_percent_of_their_mean_size": 4.3}, "HSE06 against r²SCAN+rVV10": {"on_each_member's_sign": {"agree": 2, "disagree": 0}, "on_each_pair's_order": {"agree": 1, "disagree": 0}, "mean_difference": 0.23, "mean_absolute_difference_as_percent_of_the_mean_size": 21.2, "mean_absolute_difference_in_changes_between_members_as_percent_of_their_mean_size": 8.7}}}, {"quantity": "the rise of the vacuum level over the slab's inside, in eV", "methods_and_checks": ["r²SCAN+rVV10, on the lowest structures that a search on learned potentials and DFT's relaxations found. A mean or a change counts from the starting surface. RPBE, rev-vdW-DF2 and HSE06 are single points on the r²SCAN+rVV10 structures and lattice, and of those only rev-vdW-DF2 has dispersion. The cell keeps the untreated lattice, so a modified layer can be strained. Energies have no zero-point, thermal or spin–orbit terms, and none is a barrier. Against measurements, r²SCAN+rVV10 overbound atoms on metals by a mean 12% of their bonds (28% for halogens), where RPBE erred by 5%, and its shifts of levels were off by 38%. Both missed our marks. No binding energy was checked on a semiconductor. A rebuilt layer's shift of levels depends on the structure that its search ended in, which all the methods share. In 76 such layers a second search moved it by a mean 22% (0.24 eV) in r²SCAN+rVV10, and by up to 2 eV, with a change of sign. It moved 78 plain overlayers' shifts by a mean 4%, and seven of those by 0.05 to 0.5 eV."], "members": [{"member": "bare GaAs(110), at 8.9 per nm²", "r²SCAN+rVV10": 1.11, "RPBE": 1.22, "rev-vdW-DF2": 1.17, "HSE06": 1.2}, {"member": "bare InP(110), at 8.2 per nm²", "r²SCAN+rVV10": 0.16, "RPBE": 0.23, "rev-vdW-DF2": 0.22, "HSE06": 0.23}], "agreement": {"margin": 0.03, "all methods": {"on_each_member's_sign": {"agree": 2, "disagree": 0}, "on_each_pair's_order": {"agree": 1, "disagree": 0}}, "RPBE against r²SCAN+rVV10": {"on_each_member's_sign": {"agree": 2, "disagree": 0}, "on_each_pair's_order": {"agree": 1, "disagree": 0}, "mean_difference": 0.09, "mean_absolute_difference_as_percent_of_the_mean_size": 14.2, "mean_absolute_difference_in_changes_between_members_as_percent_of_their_mean_size": 4.2}, "rev-vdW-DF2 against r²SCAN+rVV10": {"on_each_member's_sign": {"agree": 2, "disagree": 0}, "on_each_pair's_order": {"agree": 1, "disagree": 0}, "mean_difference": 0.06, "mean_absolute_difference_as_percent_of_the_mean_size": 9.4, "mean_absolute_difference_in_changes_between_members_as_percent_of_their_mean_size": 0.0}, "HSE06 against r²SCAN+rVV10": {"on_each_member's_sign": {"agree": 2, "disagree": 0}, "on_each_pair's_order": {"agree": 1, "disagree": 0}, "mean_difference": 0.08, "mean_absolute_difference_as_percent_of_the_mean_size": 12.6, "mean_absolute_difference_in_changes_between_members_as_percent_of_their_mean_size": 2.1}}}]}